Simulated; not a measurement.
{"formula": "Rh6Ir2Pt", "space_group": "C2/m", "property": "optical response and colour of a metal", "method": {"name": "r²SCAN", "program": "dft", "known_error": "In our tests on 21 metals, its reflectance near 633 nm missed the measured one by 4 percentage points in the median, but by 19 to 28 in copper, TiN and AuAl₂, and in an earlier test by 38 in VN."}, "notes": ["The spectrum is that of independent particles, without local fields or spin–orbit coupling. The free electrons' damping isn't calculated, but taken as 0.1 eV. The transitions between bands are smeared by 0.1 eV, and their lifetimes, which would smooth peaks and dips, are left out.", "A reflectance is a flat surface's at normal incidence, and the colour is that of its mirror reflection in daylight. They and ε are means over polarisations. The film is free-standing and has that mean ε, and the sunlight is AM1.5G. The sphere is far smaller than the wavelength, and a value for a range is a mean over photon energy.", "The lowest plasmon is taken as the first energy at which ε₁ rises through zero with an ε₂ under 2, or under 5 if that zero is sharp. The strongest peak of energy loss can lie far higher. Over 8 eV ε₁ often grazes zero, so the plasmon can be many eV wide, and another zero could have counted. Its energy hasn't been tested against measurement."], "structure": {"cell": {"a": 8.548, "b": 3.824, "c": 8.114, "beta": 108.36}, "sites": [["Rh", "4i", 0.0018, 0, 0.3366], ["Rh", "4i", 0.3295, 0, 0.7744], ["Rh", "4i", 0.3338, 0, 0.1134], ["Ir", "4i", 0.3332, 0, 0.4446], ["Pt", "2a", 0, 0, 0]], "relaxed_in": "r²SCAN", "starting_structure": "a calculated one from the Alexandria database"}, "values": {"unscreened_plasma_energy_of_free_electrons_eV": 7.66, "least_unscreened_plasma_energy_over_polarisations_eV": 7.49, "polarisation_of_plasmon_and_onset": "none, as they are those of the mean ε", "lowest_plasmon_eV": 8.82, "interband_onset_eV": null, "reflectance_percent": {"450 nm": 77, "550 nm": 81, "633 nm": 81, "650 nm": 81}, "permittivity_at_633_nm": {"ε1": -35, "ε2": 34}, "interband_ε2": {"0.5 eV": 176, "0.75 eV": 82, "1 eV": 59, "1.25 eV": 52, "1.5 eV": 46, "2 eV": 32, "3 eV": 15, "5 eV": 3.9}, "plasmonic_quality_−ε1/ε2_at_633_nm": 1.1, "colour_CIELAB": {"L*": 92, "a*": -1, "b*": 3, "C*": 3}, "sunlight_absorbed_by_an_opaque_piece_percent": 17, "daylight_through_a_10_nm_film_percent": 10, "width_of_hyperbolic_range_eV": 0.0, "absorption_of_a_small_sphere_in_water_um2_per_um3": {"400 to 700 nm": 6.6, "700 to 1350 nm": 1.5}, "mean_interband_ε2_from_800_to_2500_nm": 72}, "ground_state": {"method": "r²SCAN", "program": "dft", "energy_above_hull_meV_per_atom": 3, "magnetic_order": "none"}, "notes_on_the_results": {"notes": ["The free electrons' plasma energy is 7.66 eV (7.9 at 24° from a, 7.6 at 42° from c and 7.5 along b). With the transitions between bands, the lowest plasmon lies at 8.82 eV, where the mean ε₁ rises through zero and ε₂, with the free electrons' part, is 1.9.", "The mean ε₂ of the transitions between bands is already over 1 at 0.3 eV, the lowest energy that is looked at, so no onset is given. A clear window, in which it stays under 1 just above the plasmon, is looked for only where the plasmon lies under 5 eV.", "The absorption of a small sphere of it in water has no strong, clear peak between 0.5 and 5 eV, but rises to 82 μm² per μm³ by 5 eV. The sphere's plasmon needs ε₁ near −3.5 and a small ε₂."]}, "run_times": {"this_property": ["r²SCAN single point with independent-particle optics (9 atoms, 576 k-points, 288-point k-mesh for the optics, 164 bands, k·p interpolation between the k-points): 75 s on 16 vCPUs (AMD EPYC)."]}}